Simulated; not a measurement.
{"formula": "W5Si3", "space_group": "I4/mcm", "property": "dilute substitutional solute", "of": {"solute": "Ge"}, "method": {"name": "r²SCAN supercell, relaxed in a fixed cell and corrected for its strain", "program": "dft", "known_error": "In pure non-magnetic metals, plain r²SCAN missed 22 measured heats of solution by 0.13 eV on average and up to 0.5, 32 changes of volume by 0.6 Å³ and up to 3.8, with transition metals' the worst, and 18 bindings with a vacancy by 0.07 eV and up to 0.2, and all three heats at saturation were 0.3 to 0.7 eV too high; no compound was checked."}, "notes": ["One atom of Ge took the place of one of Si or W in a supercell of 48 atoms that repeats every 9.6 Å, and the atoms were relaxed in the fixed cell. Each of four unlike sites was calculated.", "No site between the atoms was calculated. Each relaxation kept its starting symmetry, so a lower form with less would have been missed. Zero-point motion and the entropy of vibrations are left out.", "An element's sites are numbered in the order in which the structure lists them.", "The values leave out spin–orbit coupling."], "values": {"replaces": "Si", "site": ["Si", "8h", 0.1678, 0.6678, 0], "heat_of_solution_from_its_element_eV": 0.52, "chemical_potential_of_the_replaced_atom_for_that_heat_from_its_element_eV": -0.47, "heat_of_solution_at_saturation_eV": 0.52, "change_of_volume_Å3_per_solute_atom": 2.0}, "structure": {"cell": {"a": 9.618, "c": 4.941}, "sites": [["W", "4b", 0, 0.5, 0.25], ["W", "16k", 0.0755, 0.2236, 0], ["Si", "4a", 0, 0, 0.25], ["Si", "8h", 0.1678, 0.6678, 0]], "relaxed_in": "r²SCAN", "starting_structure": "a calculated one from the Materials Project"}, "ground_state": {"method": "r²SCAN", "program": "dft", "energy_above_hull_meV_per_atom": 20, "magnetic_order": "none"}, "notes_on_the_results": {"notes": ["Its heat of solution on Si2 is 0.52 eV, counted from Ge (space group Fd-3m). That is for the growth of the host that favours the solute most, with a chemical potential, counted from the element at 0 K, of −0.47 eV for Si, in equilibrium with solid W₂Si from OQMD. It would be 0.77 eV on Si1, 1.90 eV on W1 and 1.99 eV on W2, in the growth that favours each. None of the compounds of Ge that were calculated would form first in that growth, so the heat at saturation is the same. The higher that is, the less dissolves. The host lies 20 meV per atom above its competing phases, which set the chemical potentials. Its own atoms' are on average that much higher, and one element's may be several times that, which would shift the heats.", "Relaxing moves the nearest atoms: 10 W by 0.03 Å outwards on average. By the cell's stress and the host's bulk modulus, each atom of Ge would swell the crystal by 2.0 Å³, or 14% of a mean atom's volume. No moment was put on the solute."]}, "run_times": {"this_property": ["Choice of a supercell: 3 s on 16 vCPUs (AMD EPYC).", "r²SCAN single point, 11 runs: from 29 s (48 atoms, 3×3×3 k-mesh, spin-polarised) to 2.2 min (48 atoms, 200 k-points) on 16 vCPUs (AMD EPYC), summing to 11 min.", "r²SCAN relaxation in a fixed cell, 8 runs (48 atoms, 3×3×3 k-mesh): from 18 s (3 steps) to 47 s (6 steps) on 16 vCPUs (AMD EPYC), summing to 4.0 min.", "Together these used 4.0 vCPU-hours.", "Its runs, timed or not, include those on the perfect crystal, but not any shared ones behind its elements' energies and its competing phases."]}}